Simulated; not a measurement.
{"formula": "SrPt6B4", "space_group": "P-3m1", "property": "plasma frequency and Fermi velocity", "method": {"name": "r²SCAN", "program": "The DFT code and BoltzTraP2 26.3.1", "known_error": "In our tests on 28 metals, its plasma frequencies missed the measured ones by 13% in the median and were mostly too high, most of all in the magnets Fe and FeSn, at 1.7 and 2.6 times the measured."}, "notes": ["BoltzTraP2 interpolated the bands from 1068 irreducible k-points. The sums over the Fermi surface are at 300 K, without spin–orbit coupling. The plasma frequency is Drude's, unscreened. All electrons are taken to have one mean free path λ, which isn't calculated. Correlations that make electrons heavier are left out."], "values": {"plasma_frequency_eV": 4.22, "rms_fermi_velocity_1e5_m_per_s": 6.2, "resistivity_times_mean_free_path_1e-16_ohm_m2": 17.9, "lowest_plasma_frequency_eV": 4.13, "highest_plasma_frequency_eV": 4.37, "resistivity_times_mean_free_path_along_best_axis_1e-16_ohm_m2": 16.8, "resistivity_times_mean_free_path_along_worst_axis_1e-16_ohm_m2": 18.5}, "structure": {"cell": {"a": 6.152, "c": 5.277}, "sites": [["Sr", "1a", 0, 0, 0], ["Pt", "6i", 0.4822, 0.5178, 0.2509], ["B", "2d", "1/3", "2/3", 0.573], ["B", "2d", "1/3", "2/3", 0.9248]], "relaxed_in": "r²SCAN", "starting_structure": "a calculated one from the Materials Project"}, "ground_state": {"method": "r²SCAN", "program": "dft", "energy_above_hull_meV_per_atom": 35, "magnetic_order": "none"}, "notes_on_the_results": {"notes": ["The plasma frequency is 4.13 eV in the ab plane and 4.37 along c, with a root mean square of 4.22. On their own k-mesh, these sums have 0.28 states per eV and atom at the Fermi level.", "The resistivity times λ is 18.5 × 10⁻¹⁶ Ω m² in the ab plane and 16.8 along c, with a harmonic mean of 17.9."]}, "run_times": {"this_property": ["r²SCAN single point with band energies, 7 runs (11 atoms, 384 k-points): from 8 s (bands at 70 k-points) to 29 s (bands at 1,068 k-points) on 16 vCPUs (AMD EPYC), summing to 2.0 min.", "BoltzTraP2, band interpolation and Boltzmann transport, 4 runs (11 atoms, 5 bands): from 8 s (70 irreducible k-points) to 15 s (1,068 irreducible k-points) on 4 vCPUs (AMD EPYC), summing to 41 s.", "Together these used 34 vCPU-minutes."]}}